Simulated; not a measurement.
{"material": "amorphous SiO₂/largely crystalline HfO₂ with an oxide layer of 75% Y and 25% W", "family": "dipole layers between amorphous silica and largely crystalline hafnia", "design": {"dopant": "Y", "codopant": "W", "share": 25}, "added_cations_1e14_per_cm2": {"W": 1.81, "Y": 5.44}, "method": "Learned potentials made this structure. NEP89 quenched the two films, and PET-MAD relaxed them, and then, with every mass set to 25 u, melted the middle of the stack at 5000 K, held it at 3200 K for 4.5 ps, cooled it to 1400 K in 9 ps and then to 100 K, and relaxed it. r²SCAN at 500 eV (PAW, Γ point, dipole correction) then relaxed it for up to 12 steps, towards 0.12 eV/Å. Atoms tagged 0 stayed where the potentials put them, and those tagged 2 moved as one body. The undoped stacks' and crystalline oxides' values were calculated beforehand in the DFT code, with the same PAW files. A threshold shift is the vacuum step of a blank, which is the same stack with a layer of HfO₂, less this stack's.", "check_against_measurements": "This method missed its check: for six elements, differences between mean shifts were 0.32 V off, where 0.25 was allowed and predicting no change gives 0.44. That supports a large change's direction, and not its size. The other quantities are unchecked. No measured shift was compared for W. Measured with Y alone, in other stacks: −0.14 V for 0.1 nm of its oxide, and −0.22 V for 0.7 nm (Zheng et al., IEEE Transactions on Electron Devices, 2022).", "limits": "There is no silicon channel, gate metal or fixed charge, and the layer was put at the interface by hand. The potentials have no explicit long-range electrostatics. PET-MAD's energies favour large dipoles more than r²SCAN's do, so it probably exaggerates differences between layers. The slab's free faces can set its gap. The melt's height is fixed by an assumed volume for each oxide, which the added thickness mostly repeats.", "note": "This is one small glass. Its step scatters from glass to glass by 0.6 to 1.2 V, depending on the layer, so only the mean of many is a prediction. A state's shares are as the DFT code divides it among the atoms, and another division would give other shares.", "zero_of_the_shifts": "The blank only adds HfO₂ to HfO₂, which should shift nothing, yet its vacuum step lies 0.26 ± 0.05 V from that of the stack with no layer, for an unknown cause. So the zero of these shifts is unsure by about that much, and those from the blank were mostly more negative than the measured ones.", "threshold_shift_of_all_cells_V": {"mean": -0.401, "standard_error": 0.072, "cells": 128, "mean_from_the_stack_with_no_layer": -0.137}, "r2SCAN": {"vacuum_step_hafnia_less_silica_eV": -0.444, "slab_gap_eV": 2.589, "highest_filled_state_shares": {"O": 0.94, "Si": 0.0, "Hf": 0.06, "Y": 0.0, "W": 0.0}, "lowest_empty_state_shares": {"O": 0.38, "Si": 0.0, "Hf": 0.07, "Y": 0.01, "W": 0.54}, "threshold_shift_V": -0.951, "largest_force_left_eV_per_angstrom": 0.504, "dopants": {"W": {"effective_coordination_number": 4.46, "oxygen_bond_angstrom": 1.83, "share_of_its_oxygens_on_Si": 0.2, "share_of_its_oxygens_on_Hf": 0.5}, "Y": {"effective_coordination_number": 5.3, "oxygen_bond_angstrom": 2.264, "share_of_its_oxygens_on_Si": 0.41, "share_of_its_oxygens_on_Hf": 0.56}}, "Si_O_Si_bridges": 43, "oxygens_on_one_Si": 10, "O_O_bonds": 0}, "structure_from_the_learned_potentials": {"cell_angstrom": [10.5, 10.5, 30.0], "elements": "O O Si O Si O O O O O Si Si O O O O O O O Si O O Si O O O O O Si O O O O Si O Si O Si O O Si O O O Si O O O Si O Si Si Si Si Si O O O O O O O O O Si Si Si Si O Si O Si O O O Hf O O O O O O O Hf Hf O O O O O Hf Hf O O O O O O Hf Hf O O Hf O Hf O O Hf Hf O Hf Hf O O Hf O Hf O O Hf O O O O O O Hf O Hf O O Hf O O O Hf O Hf Hf O O Hf Hf O O Y O W Y O O O Y O O Y O O Y O Y O W O O O O", "tags": "11101100100001111100010011001010101110101001101101000000001100000111111121221212111222211121221111211111122112211222122221212222112211121122211211111111111111111111111", "positions_angstrom": [[4.377, 3.613, 10.441], [10.456, 4.04, 9.827], [2.108, 0.617, 9.709], [2.556, 7.418, 8.934], [0.046, 2.754, 10.907], [6.981, 3.822, 15.322], [2.048, 0.667, 8.107], [3.734, 3.728, 6.173], [1.675, 9.574, 10.054], [0.396, 8.59, 7.889], [4.088, 7.032, 8.583], [5.14, 9.681, 7.054], [4.251, 5.845, 7.496], [10.125, 8.03, 12.876], [4.461, 9.974, 12.322], [8.242, 4.092, 12.834], [0.28, 7.357, 10.268], [0.746, 5.992, 12.651], [7.866, 5.01, 7.784], [4.957, 4.532, 6.858], [5.914, 10.472, 8.256], [8.092, 0.067, 9.69], [1.022, 4.642, 8.747], [4.654, 8.32, 7.793], [6.228, 1.749, 10.736], [6.215, 8.895, 10.401], [7.579, 8.41, 8.085], [7.849, 2.363, 8.523], [8.082, 3.314, 14.227], [9.134, 9.117, 6.012], [0.724, 3.153, 12.318], [1.551, 3.405, 7.835], [7.36, 4.283, 10.166], [1.189, 8.236, 9.237], [7.077, 9.804, 12.696], [10.212, 6.87, 11.694], [5.362, 7.66, 12.712], [7.139, 3.821, 8.603], [3.597, 5.574, 12.023], [9.204, 5.132, 5.641], [3.733, 5.071, 10.45], [6.347, 9.361, 5.979], [3.873, 10.435, 6.381], [2.289, 5.034, 9.729], [5.755, 9.092, 11.98], [7.524, 7.031, 5.898], [6.23, 5.389, 12.118], [0.964, 1.591, 10.261], [2.306, 0.413, 6.523], [3.581, 1.101, 10.224], [7.704, 5.474, 6.236], [7.001, 9.549, 9.079], [0.225, 5.644, 6.029], [2.143, 3.384, 6.293], [7.676, 8.526, 6.459], [5.615, 3.677, 8.074], [6.231, 4.824, 5.829], [2.024, 1.841, 5.79], [4.682, 6.292, 9.891], [9.001, 2.159, 10.955], [0.423, 7.21, 5.573], [0.58, 5.734, 7.622], [1.295, 9.807, 5.857], [1.266, 4.502, 5.464], [0.193, 8.676, 6.297], [5.003, 6.093, 12.862], [7.677, 4.983, 11.589], [7.763, 1.627, 10.031], [8.769, 6.18, 11.43], [7.413, 0.201, 13.996], [4.08, 2.249, 12.607], [4.6, 2.1, 11.047], [9.205, 6.861, 22.701], [9.295, 0.854, 19.276], [7.456, 9.614, 24.475], [5.708, 8.325, 24.095], [3.922, 0.352, 20.793], [2.21, 4.341, 22.512], [0.507, 8.306, 20.672], [3.96, 1.931, 24.534], [7.942, 3.175, 18.314], [3.989, 5.214, 20.847], [10.063, 5.472, 17.712], [9.212, 3.083, 24.099], [0.457, 0.497, 23.001], [5.714, 4.333, 22.515], [0.461, 1.931, 24.528], [3.82, 9.881, 16.102], [0.626, 0.293, 20.788], [5.766, 2.5, 19.906], [9.206, 8.326, 24.094], [0.653, 1.686, 19.088], [3.953, 9.616, 24.469], [7.457, 7.174, 24.522], [2.771, 3.082, 18.863], [6.004, 7.659, 19.31], [4.956, 1.9, 17.211], [5.494, 10.456, 18.805], [7.457, 5.742, 22.995], [4.11, 1.622, 19.047], [7.404, 10.402, 20.684], [10.47, 10.144, 16.937], [5.419, 9.27, 20.478], [0.255, 2.562, 17.3], [2.187, 9.379, 20.285], [3.955, 7.176, 24.521], [3.957, 4.371, 24.467], [2.093, 4.494, 20.369], [8.588, 4.389, 16.975], [0.453, 9.617, 24.466], [3.956, 5.744, 22.995], [9.408, 9.611, 20.407], [6.391, 8.516, 16.833], [7.462, 1.929, 24.536], [3.958, 0.497, 23.007], [0.459, 4.372, 24.463], [5.627, 10.473, 16.702], [5.711, 9.584, 22.517], [2.208, 6.864, 22.697], [5.712, 3.08, 24.102], [2.21, 1.612, 22.713], [4.623, 5.438, 14.261], [5.707, 6.858, 22.705], [1.674, 8.367, 18.374], [2.205, 9.587, 22.511], [9.21, 4.336, 22.512], [2.21, 3.083, 24.097], [5.711, 1.608, 22.72], [1.906, 9.65, 16.742], [9.174, 8.258, 18.896], [9.208, 1.612, 22.715], [7.459, 0.495, 23.008], [0.679, 3.064, 20.365], [0.573, 5.748, 20.809], [3.764, 8.258, 20.526], [2.206, 8.328, 24.091], [1.161, 5.534, 15.03], [5.824, 4.535, 20.37], [0.457, 5.746, 22.99], [7.462, 4.37, 24.47], [9.202, 9.587, 22.515], [7.375, 1.367, 18.989], [0.388, 6.874, 19.152], [0.458, 7.176, 24.517], [7.494, 6.143, 16.97], [2.274, 4.247, 13.435], [2.333, 0.384, 18.591], [0.413, 7.098, 14.385], [1.514, 4.341, 17.005], [5.642, 5.028, 18.359], [9.477, 7.184, 15.387], [8.063, 1.722, 13.839], [10.184, 1.214, 15.471], [2.944, 3.574, 15.478], [8.585, 10.046, 14.89], [4.917, 4.214, 16.079], [1.678, 0.556, 15.066], [5.961, 0.451, 14.742], [8.646, 8.848, 16.8], [7.313, 5.562, 20.891], [3.714, 0.532, 13.981], [9.395, 3.475, 15.226], [5.944, 6.824, 17.698], [4.492, 6.551, 16.747], [1.527, 8.257, 15.147], [1.979, 5.64, 18.68], [7.579, 0.429, 17.257]]}, "structure_after_r2SCAN": {"cell_angstrom": [10.5, 10.5, 30.0], "elements": "O O Si O Si O O O O O Si Si O O O O O O O Si O O Si O O O O O Si O O O O Si O Si O Si O O Si O O O Si O O O Si O Si Si Si Si Si O O O O O O O O O Si Si Si Si O Si O Si O O O Hf O O O O O O O Hf Hf O O O O O Hf Hf O O O O O O Hf Hf O O Hf O Hf O O Hf Hf O Hf Hf O O Hf O Hf O O Hf O O O O O O Hf O Hf O O Hf O O O Hf O Hf Hf O O Hf Hf O O Y O W Y O O O Y O O Y O O Y O Y O W O O O O", "tags": "11101100100001111100010011001010101110101001101101000000001100000111111121221212111222211121221111211111122112211222122221212222112211121122211211111111111111111111111", "positions_angstrom": [[4.358, 3.64, 10.361], [10.447, 4.022, 9.813], [2.075, 0.606, 9.696], [2.556, 7.418, 8.934], [-0.018, 2.71, 10.862], [6.815, 3.666, 15.128], [2.048, 0.667, 8.107], [3.734, 3.728, 6.173], [1.66, 9.564, 10.067], [0.396, 8.59, 7.889], [4.088, 7.032, 8.583], [5.14, 9.681, 7.054], [4.251, 5.845, 7.496], [10.256, 7.985, 12.704], [4.376, 9.922, 12.122], [8.242, 4.109, 12.769], [0.224, 7.302, 10.135], [0.69, 5.835, 12.4], [7.866, 5.01, 7.784], [4.957, 4.532, 6.858], [5.914, 10.472, 8.256], [8.074, 0.058, 9.708], [1.022, 4.642, 8.747], [4.654, 8.32, 7.793], [6.181, 1.755, 10.673], [6.148, 8.795, 10.278], [7.579, 8.41, 8.085], [7.849, 2.363, 8.523], [8.028, 3.263, 14.119], [9.134, 9.117, 6.012], [0.625, 3.001, 12.304], [1.551, 3.405, 7.835], [7.327, 4.273, 10.153], [1.189, 8.236, 9.237], [7.024, 9.809, 12.398], [10.167, 6.806, 11.551], [5.333, 7.651, 12.672], [7.139, 3.821, 8.603], [3.585, 5.586, 11.992], [9.204, 5.132, 5.641], [3.734, 5.1, 10.426], [6.347, 9.361, 5.979], [3.873, 10.435, 6.381], [2.273, 5.043, 9.736], [5.674, 9.041, 11.836], [7.524, 7.031, 5.898], [6.182, 5.366, 12.09], [0.896, 1.55, 10.212], [2.306, 0.413, 6.523], [3.536, 1.133, 10.169], [7.704, 5.474, 6.236], [7.001, 9.549, 9.079], [0.225, 5.644, 6.029], [2.143, 3.384, 6.293], [7.676, 8.526, 6.459], [5.615, 3.677, 8.074], [6.231, 4.824, 5.829], [2.024, 1.841, 5.79], [4.694, 6.303, 9.881], [8.944, 2.149, 10.93], [0.423, 7.21, 5.573], [0.58, 5.734, 7.622], [1.295, 9.807, 5.857], [1.266, 4.502, 5.464], [0.193, 8.676, 6.297], [4.978, 6.084, 12.862], [7.632, 4.997, 11.56], [7.721, 1.617, 10.008], [8.671, 6.226, 11.352], [7.377, 0.18, 13.701], [4.023, 2.301, 12.49], [4.571, 2.13, 10.956], [9.226, 6.584, 22.22], [9.247, 0.55, 18.881], [7.476, 9.337, 23.993], [5.729, 8.048, 23.613], [3.908, 0.105, 20.345], [2.231, 4.065, 22.03], [0.499, 8.03, 20.238], [3.98, 1.654, 24.052], [8.024, 2.915, 18.167], [4.083, 5.054, 20.328], [9.865, 5.2, 17.436], [9.233, 2.806, 23.618], [0.478, 0.221, 22.519], [5.734, 4.056, 22.033], [0.482, 1.655, 24.047], [3.772, 9.869, 15.747], [0.617, 0.002, 20.337], [5.745, 2.266, 19.542], [9.227, 8.049, 23.612], [0.56, 1.322, 18.634], [3.974, 9.339, 23.988], [7.478, 6.897, 24.04], [3.183, 3.179, 18.287], [6.177, 7.499, 18.899], [4.99, 1.762, 16.844], [5.472, 10.281, 18.379], [7.478, 5.466, 22.513], [4.092, 1.461, 18.646], [7.381, 10.146, 20.266], [10.431, 9.917, 16.537], [5.408, 9.067, 20.028], [0.38, 2.157, 16.862], [2.182, 9.107, 19.829], [3.975, 6.899, 24.039], [3.978, 4.094, 23.985], [2.209, 4.351, 19.833], [8.177, 4.364, 16.845], [0.474, 9.34, 23.984], [3.977, 5.468, 22.513], [9.39, 9.318, 19.974], [6.241, 8.402, 16.318], [7.482, 1.652, 24.054], [3.979, 0.221, 22.525], [0.48, 4.095, 23.981], [5.61, 10.384, 16.299], [5.732, 9.307, 22.035], [2.229, 6.587, 22.215], [5.733, 2.803, 23.62], [2.231, 1.335, 22.231], [4.63, 5.398, 14.246], [5.728, 6.581, 22.223], [1.626, 8.168, 17.932], [2.226, 9.311, 22.03], [9.23, 4.06, 22.03], [2.231, 2.806, 23.616], [5.731, 1.332, 22.238], [1.875, 9.477, 16.351], [9.142, 8.02, 18.456], [9.229, 1.335, 22.234], [7.48, 0.218, 22.526], [1.002, 2.773, 19.752], [0.602, 5.472, 20.333], [3.783, 8.015, 19.993], [2.227, 8.051, 23.609], [1.272, 5.38, 14.725], [5.889, 4.302, 19.883], [0.477, 5.47, 22.508], [7.483, 4.093, 23.988], [9.222, 9.31, 22.033], [7.344, 1.123, 18.638], [0.312, 6.624, 18.712], [0.479, 6.899, 24.035], [7.602, 6.346, 16.433], [2.3, 4.037, 13.197], [2.321, 0.224, 18.169], [0.619, 6.988, 14.114], [1.263, 4.083, 16.58], [6.173, 4.824, 17.743], [9.808, 7.155, 15.244], [8.087, 1.684, 13.644], [10.113, 1.039, 15.108], [2.845, 3.262, 15.131], [8.511, 9.906, 14.532], [4.727, 3.937, 15.946], [1.567, 0.334, 14.662], [5.924, 0.466, 14.394], [8.577, 8.644, 16.397], [7.361, 5.322, 20.414], [3.572, 0.518, 13.756], [9.263, 3.437, 15.188], [5.966, 6.794, 17.262], [4.343, 6.358, 16.801], [1.877, 8.084, 14.72], [1.875, 5.451, 18.14], [7.56, 0.272, 16.863]]}, "run_times": ["melt and quench of 2 cells with the learned potential PET-MAD, 64 runs (167 atoms): 2,083 to 6,681 s each on 4 vCPUs (AMD EPYC, Intel Xeon).", "r²SCAN relaxation, 128 runs (167 atoms): 107 to 625 s each on 16 vCPUs (AMD EPYC, Intel Xeon).", "HSE06 single point, 4 runs (167 atoms): 434 to 575 s each on 16 vCPUs (AMD EPYC)."]}